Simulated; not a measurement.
{"subject": "Diffusion of one Mn adatom at an A step (with a square microfacet) of Pd(111)", "series": ["Adatoms at an A step (with a square microfacet) of Pd(111), in which the adatom changes", "Mn adatoms at an A step (with a square microfacet) of metals' close-packed faces, in which the substrate's metal changes"], "substrate": "The cell has Pd₈₀ and one adatom, in 10.96 × 11.30 Å at 90°, and is 24.4 Å high. It was cut from the fcc crystal (a = 3.875 Å in PBEsol), with close-packed rows along x, and its lowest 40 atoms are held. The slab is the vicinal (3 2 2) face, whose straight steps have no kinks and lie only four or five rows apart. The clean slab was relaxed in each semilocal method, also from one random shake, which found nothing lower by over 0.02 eV. No other reconstruction was tried, whatever the real face does.", "method": {"PBEsol": "Plane-wave PAW in the DFT code, with a cutoff of 420 eV (the middle of a smooth one), 3 × 3 k-points centred on Γ, Gaussian smearing of 0.15 eV extrapolated to zero, and a dipole correction. Spin is collinear, with a free moment. Each site and saddle is converged to 0.03 eV/Å on DFT's own forces, and each saddle's DFT curvature along its path is negative or nearly zero, unless a doubt says otherwise. Forces had an SCF tolerance of 1e-6 eV an atom, which is looser than the default. Each energy had the default, and the program's search for lower electronic states. In a magnetic slab that search keeps the order of the slab's moments.", "r²SCAN+rVV10": "Converged in the same way at its own lattice constant (+0.4%), with a cutoff of 510 eV. Its points began at PBEsol's, and it had no search of its own for other sites or paths.", "RPBE": "Converged in the same way at its own lattice constant (+2.7%), with a cutoff of 420 eV. Its points began at PBEsol's, and it had no search of its own for other sites or paths.", "search": "The learned potential PET-OMat-S v1.0.0, corrected to this case's 27 PBEsol points, proposed the structures. From 19 unlike places it found 7 sites and traced 4 paths between sites, and 3 exchanges with one surface atom, of which DFT followed the lowest if it came within about 0.6 eV of the hops. Every energy here is DFT's, but which sites a saddle joins, and the stability of each point in other directions, rest on that corrected potential.", "left_out": "The energies have no zero-point or thermal part, and no spin–orbit coupling. The cell is neutral, and the surface has no defects but those named."}, "known_errors": ["Against 5 measured barriers along steps, r²SCAN+rVV10's median error is 35% (0.27 eV), and against 10 measured Ehrlich–Schwoebel barriers it is 0.15 eV (120% of their mean size), with 0.68 eV the worst. PBEsol's are 39% and 136%, and RPBE's 30% and 98%. Always guessing the median measured value would err by 18% and 0.05 eV (44%), so both miss our marks. It was noticed afterwards that one measured descent probably counts from a trap at the step's brink. Counted so, r²SCAN+rVV10's median error falls to 0.10 eV (85%), which still misses. Real steps have kinks, at which descent can be easier. On flat faces, mostly of metals, r²SCAN+rVV10's barriers have a median error of 26% against 87 measurements, which misses our mark of 20%.", "Against 26 measured adsorption energies of metal atoms, nearly all on metals, r²SCAN+rVV10's median error is 26% (0.53 eV; always guessing the measured median gives 15%), and it binds too strongly in 21. That misses our mark of 10%.", "A harder search from other starts, begun on another potential, was made for 7 random cases of this sort (1 slower one had not ended, and may do worse). It changed none of 27 barriers by over 0.03 eV, and 1 more had a value in only one of the searches. Rearranged structures are only met by chance, and it met one over 0.1 eV below the usual search's lowest in none of those cases.", "In 4 random cases at steps, one more layer with a finer k-mesh and more vacuum changed barriers by a mean of 0.02 eV (4% of their mean size) and at most 0.05 eV, and adsorption energies by a mean of 0.01 eV (1% or less of their mean size) and at most 0.01 eV. It changed one case's Ehrlich–Schwoebel barriers by more, from +0.09 to -0.06 eV by a hop, and from -0.07 to -0.16 by exchange. Wider terraces weren't tried. "], "meanings": "An adsorption energy is from the clean slab and the free atom, and is negative where the atom binds. The terrace's hop runs along the step, between the first and second rows behind the edge's own. A barrier for descending counts from the lowest site at the brink, or from the terrace's if the brink has none. An Ehrlich–Schwoebel barrier is the descent's saddle less that of the terrace's hop. In an exchange the adatom takes the place of an atom of the edge, and pushes it out to the step's foot. Exchange on the terrace and along the foot isn't covered, though on some (100) faces it is the terrace's easier move.", "doubts": ["Some of these results are doubtful; see the notes after them."], "energies_eV": {"barrier for hopping on the terrace": {"PBEsol": 0.101, "r²SCAN+rVV10": 0.103, "RPBE": 0.098}, "barrier for hopping along the step's foot": {"PBEsol": 0.464, "r²SCAN+rVV10": 0.378, "RPBE": 0.383}, "barrier for descending by a hop": {"PBEsol": 0.584, "r²SCAN+rVV10": 0.575, "RPBE": 0.51}, "Ehrlich–Schwoebel barrier, by a hop": {"PBEsol": 0.577, "r²SCAN+rVV10": 0.636, "RPBE": 0.498}, "barrier for descending by exchange": {"PBEsol": 0.301, "r²SCAN+rVV10": 0.309, "RPBE": 0.222}, "Ehrlich–Schwoebel barrier, by exchange": {"PBEsol": 0.294, "r²SCAN+rVV10": 0.37, "RPBE": 0.21}, "energy at the step's foot, from the terrace": {"PBEsol": -0.924, "r²SCAN+rVV10": -0.874, "RPBE": -0.76}, "adsorption energy at the step's foot": {"PBEsol": -4.908, "r²SCAN+rVV10": -4.627, "RPBE": -3.829}}, "agreement_between_methods": ["The barrier for hopping along the step's foot spans 0.086 eV among these 3 methods, or 21% of their mean size.", "The adsorption energy at the step's foot spans 1.079 eV among these 3 methods, or 24% of their mean size.", "Of descent by a hop and descent by exchange, descent by exchange is lower in PBEsol, r²SCAN+rVV10 and RPBE.", "They agree on the sign of each energy that more than one of them gives."], "rates_per_second": {"about": "At 25, 100, 250 and 400 °C, for crossing one copy of that saddle from the site that its barrier counts from, by transition-state theory with no tunnelling or recrossing. Every method takes PBEsol's prefactors, which treat the adatom alone, on a held slab, as a quantum harmonic oscillator. The prefactors haven't been checked against measurements, and an error of 0.1 eV in a barrier changes a rate 49-fold at 25 °C and 5.6-fold at 400 °C.", "hopping on the terrace": {"prefactor": "2.4e12, 2.4e12, 2.4e12, 2.4e12 (from vibrations of 3.2, 3.2 and 6.5 THz at the site, and 4.3 and 6.5 THz across the saddle)", "note": "The barrier is under 3 kT from 250 °C in PBEsol, r²SCAN+rVV10 and RPBE. The motion is then no longer by separate hops, and the rate is only a scale.", "PBEsol": "4.6e10, 1.0e11, 2.5e11, 4.1e11", "r²SCAN+rVV10": "4.3e10, 9.6e10, 2.4e11, 4.0e11", "RPBE": "5.2e10, 1.1e11, 2.7e11, 4.4e11", "fastest_over_slowest": "1.2, 1.2, 1.1, 1.1"}, "hopping along the step's foot": {"prefactor": "4.3e12, 4.2e12, 4.2e12, 4.2e12 (from vibrations of 3.9, 4.2 and 5.5 THz at the site, and 3.4 and 6.3 THz across the saddle)", "PBEsol": "6.1e4, 2.3e6, 1.4e8, 1.4e9", "r²SCAN+rVV10": "1.7e6, 3.3e7, 9.7e8, 6.2e9", "RPBE": "1.4e6, 2.9e7, 8.6e8, 5.7e9", "fastest_over_slowest": "28, 15, 6.7, 4.4"}, "descending by a hop": {"prefactor": "2.3e12, 2.2e12, 2.2e12, 2.2e12 (from vibrations of 2.9, 3.2 and 6.3 THz at the site, and 4.3 and 6.1 THz across the saddle)", "PBEsol": "3.0e2, 2.9e4, 5.3e6, 9.5e7", "r²SCAN+rVV10": "4.3e2, 3.9e4, 6.5e6, 1.1e8", "RPBE": "5.4e3, 2.9e5, 2.7e7, 3.4e8", "fastest_over_slowest": "18, 10, 5.2, 3.6"}, "descending by exchange": {"prefactor": "2.4e12, 2.4e12, 2.4e12, 2.4e12 (assumed to be that for hopping on the terrace, so these rates may be tenfold off or more)", "PBEsol": "1.9e7, 2.0e8, 3.0e9, 1.3e10", "r²SCAN+rVV10": "1.4e7, 1.6e8, 2.5e9, 1.1e10", "RPBE": "4.2e8, 2.4e9, 1.7e10, 5.1e10", "fastest_over_slowest": "30, 15, 6.9, 4.5"}}, "sites_and_saddles_in_PBEsol": {"terrace site": {"nearest_neighbours_A": "3 Pd at 2.45", "distance_beyond_the_edge's_row_A": -3.08, "height_over_the_edge's_row_A": 1.93, "most_displaced_atom_of_the_slab": "Pd, by 0.07 Å", "adatom's_Bader_charge_e": 0.71, "adatom's_Hirshfeld_moment_muB": 4.49, "cell's_moment_muB": 5.3, "change_in_the_work_function_eV": -0.56, "atoms_around_the_adatom_A": "Mn 0.00 0.00 0.00; Pd 0.00 1.23 -2.11; Pd 1.41 -1.14 -1.65; Pd -1.41 -1.14 -1.65; Pd 2.74 1.18 -2.09; Pd -2.74 1.18 -2.09; Pd 0.00 -3.42 -1.27; Pd 0.00 -0.83 -3.99"}, "saddle on the terrace": {"energy_over_the_terrace_site_eV": 0.101, "nearest_neighbours_A": "1 Pd at 2.38, 1 Pd at 2.39", "distance_beyond_the_edge's_row_A": -3.48, "height_over_the_edge's_row_A": 1.92, "most_displaced_atom_of_the_slab": "Pd, by 0.14 Å", "adatom's_Bader_charge_e": 0.71, "adatom's_Hirshfeld_moment_muB": 4.5, "cell's_moment_muB": 4.37, "change_in_the_work_function_eV": -0.56, "adatom's_rough_share_of_the_motion_along_the_path": 0.96, "atoms_around_the_adatom_A": "Mn 0.00 0.00 0.00; Pd -0.70 -1.62 -1.60; Pd 0.77 0.87 -2.08; Pd -1.98 0.78 -1.92; Pd 2.05 -1.46 -1.48; Pd -0.64 3.10 -2.45; Pd -3.41 -1.52 -1.57; Pd 0.72 -3.83 -1.19; Pd 3.48 0.80 -2.01; Pd 0.72 -1.22 -3.91"}, "site at the brink": {"energy_over_the_terrace_site_eV": 0.094, "nearest_neighbours_A": "2 Pd at 2.44, 1 Pd at 2.47", "distance_beyond_the_edge's_row_A": -1.53, "height_over_the_edge's_row_A": 1.91, "most_displaced_atom_of_the_slab": "Pd, by 0.07 Å", "adatom's_Bader_charge_e": 0.69, "adatom's_Hirshfeld_moment_muB": 4.48, "cell's_moment_muB": 2.57, "change_in_the_work_function_eV": -0.57, "atoms_around_the_adatom_A": "Mn 0.00 0.00 0.00; Pd -1.41 0.43 -1.95; Pd 1.41 0.43 -1.95; Pd 0.00 -1.94 -1.53; Pd 0.00 2.70 -2.37; Pd -2.74 -1.88 -1.55; Pd 2.74 -1.88 -1.55"}, "saddle of the descent by a hop": {"energy_over_the_terrace_site_eV": 0.678, "nearest_neighbours_A": "2 Pd at 2.37", "distance_beyond_the_edge's_row_A": 0.93, "height_over_the_edge's_row_A": 1.65, "most_displaced_atom_of_the_slab": "Pd, by 0.09 Å", "adatom's_Bader_charge_e": 0.64, "adatom's_Hirshfeld_moment_muB": 4.63, "cell's_moment_muB": 3.07, "change_in_the_work_function_eV": -0.62, "adatom's_rough_share_of_the_motion_along_the_path": 0.96, "atoms_around_the_adatom_A": "Mn 0.00 0.00 0.00; Pd 1.46 0.57 -1.78; Pd -1.46 0.57 -1.78; Pd 0.00 2.84 -2.14; Pd 1.37 -1.54 -3.44; Pd -1.37 -1.54 -3.45; Pd 0.00 0.78 -4.05"}, "saddle of the descent by exchange": {"energy_over_the_terrace_site_eV": 0.395, "nearest_neighbours_A": "1 Pd at 2.34, 1 Pd at 2.37, 1 Pd at 2.55, 1 Pd at 2.66", "distance_beyond_the_edge's_row_A": -0.77, "height_over_the_edge's_row_A": 1.28, "most_displaced_atom_of_the_slab": "Pd, by 1.10 Å, with its neighbours 1 Mn at 2.34, 1 Pd at 2.50, 1 Pd at 2.58, 1 Pd at 2.75 Å", "adatom's_Bader_charge_e": 0.7, "adatom's_Hirshfeld_moment_muB": 4.18, "cell's_moment_muB": 1.38, "change_in_the_work_function_eV": -0.31, "adatom's_rough_share_of_the_motion_along_the_path": 0.37, "atoms_around_the_adatom_A": "Mn 0.00 0.00 0.00; Pd -0.88 -1.96 -0.93; Pd 1.08 1.41 -1.57; Pd -1.70 1.23 -1.44; Pd 2.26 -0.97 -1.01; Pd 0.96 -0.81 -3.28; Pd -3.26 -0.97 -1.03; Pd -1.72 -0.81 -3.29; Pd -0.35 3.59 -1.94; Pd -0.36 1.54 -3.83"}, "site at the step's foot": {"energy_over_the_terrace_site_eV": -0.924, "nearest_neighbours_A": "2 Pd at 2.50, 2 Pd at 2.60, 1 Pd at 2.64", "distance_beyond_the_edge's_row_A": 2.27, "height_over_the_edge's_row_A": -0.12, "most_displaced_atom_of_the_slab": "Pd, by 0.08 Å", "adatom's_Bader_charge_e": 0.76, "adatom's_Hirshfeld_moment_muB": 4.3, "cell's_moment_muB": 3.58, "change_in_the_work_function_eV": -0.22, "atoms_around_the_adatom_A": "Mn 0.00 0.00 0.00; Pd 1.43 0.12 -2.04; Pd -1.43 0.12 -2.04; Pd 1.37 2.19 -0.28; Pd -1.38 2.19 -0.28; Pd 0.00 -2.16 -1.51; Pd 0.00 2.45 -2.58; Pd 2.74 -2.19 -1.57; Pd -2.75 -2.19 -1.57"}, "saddle along the step's foot": {"energy_over_the_terrace_site_eV": -0.46, "nearest_neighbours_A": "1 Pd at 2.39, 2 Pd at 2.64, 1 Pd at 2.66", "distance_beyond_the_edge's_row_A": 2.82, "height_over_the_edge's_row_A": -0.16, "most_displaced_atom_of_the_slab": "Pd, by 0.21 Å", "adatom's_Bader_charge_e": 0.76, "adatom's_Hirshfeld_moment_muB": 4.46, "cell's_moment_muB": 5.66, "change_in_the_work_function_eV": -0.28, "adatom's_rough_share_of_the_motion_along_the_path": 0.95, "atoms_around_the_adatom_A": "Mn 0.00 0.00 0.00; Pd 0.00 0.72 -2.27; Pd 1.36 -1.62 -1.58; Pd -1.37 -1.62 -1.58; Pd 0.00 2.64 -0.37; Pd 2.74 0.67 -2.04; Pd -2.75 0.67 -2.04; Pd 2.73 2.75 -0.38; Pd -2.73 2.75 -0.38; Pd 0.00 -3.94 -1.20"}}, "clean_surface": {"work_function_eV": {"PBEsol": 5.22, "r²SCAN+rVV10": 5.1, "RPBE": 4.89}, "largest_Hirshfeld_moment_of_an_atom_muB": {"PBEsol": 0.0, "r²SCAN+rVV10": 0.48, "RPBE": 0.37}}, "free_atom": {"moment_muB": {"PBEsol": 5.0, "r²SCAN+rVV10": 5.0, "RPBE": 5.0}}, "notes_on_the_results": {"doubts": ["The clean slab is magnetic in r²SCAN+rVV10 (up to 0.48 μB on an atom) and RPBE (up to 0.37 μB on an atom), but not in PBEsol. That magnetism may be an error of the functional, which its values then carry."]}, "run_times": ["r²SCAN+rVV10 relaxation of a bulk metal in the DFT code (1 atoms): 9 s on 8 vCPUs (AMD EPYC).", "r²SCAN+rVV10 relaxation of a clean slab (80 atoms): 2,208 s on 16 vCPUs (AMD EPYC).", "PBEsol relaxation of a bulk metal in the DFT code (1 atoms): 7 s on 8 vCPUs (AMD EPYC).", "PBEsol relaxation of a clean slab, 2 runs (80 atoms): 190 to 697 s each on 16 vCPUs (Intel Xeon).", "search for sites and paths on the learned potential PET-OMat-S v1.0.0 (81 atoms): 318 s on 8 vCPUs (AMD EPYC).", "PBEsol single points that steer the search in the DFT code, 7 runs (81 atoms): 15 to 21 s each on one H100.", "search for sites and paths on the learned potential PET-OMat-S v1.0.0, corrected to the DFT points so far, 3 runs (81 atoms): 97 to 226 s each on 8 vCPUs (AMD EPYC, Intel Xeon).", "PBEsol points that settle a minimum, and its search for lower states, in the DFT code, 4 runs (81 atoms): 30 to 56 s each on one H100.", "PBEsol points that settle a saddle, and its search for lower states, in the DFT code, 4 runs (81 atoms): 33 to 66 s each on one H100.", "PBEsol single point of a clean slab, with the search for lower states, in the DFT code (80 atoms): 1,566 s on 16 vCPUs (Intel Xeon).", "PBEsol states of a free atom in the DFT code (1 atoms): 10 s on 8 vCPUs (AMD EPYC).", "PBEsol single points for the adatom's vibrations in the DFT code, 6 runs (81 atoms): 32 to 40 s each on one H100.", "r²SCAN+rVV10 single point of a clean slab, with the search for lower states, in the DFT code (80 atoms): 855 s on 16 vCPUs (Intel Xeon).", "r²SCAN+rVV10 states of a free atom in the DFT code (1 atoms): 39 s on 8 vCPUs (AMD EPYC).", "r²SCAN+rVV10 points that settle a minimum, and its search for lower states, in the DFT code, 3 runs (81 atoms): 49 to 54 s each on one H100.", "r²SCAN+rVV10 points that settle a saddle, and its search for lower states, in the DFT code, 4 runs (81 atoms): 52 to 75 s each on one H100.", "RPBE relaxation of a bulk metal in the DFT code (1 atoms): 12 s on 8 vCPUs (AMD EPYC).", "RPBE relaxation of a clean slab, 2 runs (80 atoms): 157 to 721 s each on 16 vCPUs (AMD EPYC 9755).", "RPBE single point of a clean slab, with the search for lower states, in the DFT code (80 atoms): 716 s on 16 vCPUs (AMD EPYC 9755).", "RPBE states of a free atom in the DFT code (1 atoms): 13 s on 8 vCPUs (AMD EPYC).", "RPBE points that settle a minimum, and its search for lower states, in the DFT code, 3 runs (81 atoms): 35 to 43 s each on one H100.", "RPBE points that settle a saddle, and its search for lower states, in the DFT code, 4 runs (81 atoms): 44 to 51 s each on one H100."]}